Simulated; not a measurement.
{"formula": "Ca2La2Sb2N", "space_group": "I4/mmm", "property": "phonon-limited electrical resistivity", "method": {"name": "An attempt at harmonic phonons and their coupling to the electrons by linear response in PBEsol, with spin–orbit coupling", "program": "dft", "known_error": "In our tests on 16 heavy metals it gave 0.6 to 1.3 times the measured resistivities, and typically 0.85 times."}, "notes": ["The second relaxation and the linear response have no dispersion forces.", "The second relaxation has no spin–orbit coupling.", "It's in PBEsol since we don't run r²SCAN's linear response with spin–orbit coupling."], "values": {"resistivity_300K_microohm_cm": null}, "structure": {"cell": {"a": 4.782, "c": 16.461}, "sites": [["Ca", "4c", 0, 0.5, 0], ["La", "4e", 0, 0, 0.1576], ["Sb", "4e", 0, 0, 0.3615], ["N", "2a", 0, 0, 0]], "relaxed_in": "r²SCAN+rVV10", "starting_structure": "a calculated one from the Alexandria database"}, "ground_state": {"method": "r²SCAN+rVV10", "program": "dft", "energy_above_hull_meV_per_atom": 0, "magnetic_order": "none"}, "notes_on_the_results": {"notes": ["No value is given. In PBEsol it has an imaginary harmonic phonon, of 8.9i meV at q = (0.33, 0, 1) in the reciprocal axes of the cell that is given. The crystal may distort, or be held by its atoms' own motion, or the functional may be wrong. In that phonon, N has 83% of the atoms' mean square displacement and La 12%. That displacement is 95% along c. Of the mean square motion between N and its nearest neighbours (La and Ca), 45% is along the bonds and the rest across them. For the linear response, the crystal was first relaxed again in PBEsol, where its volume is 2.4% smaller."]}, "run_times": {"this_property": ["PBEsol single point, 2 runs (7 atoms): 7 s (75 k-points) and 18 s (512 k-points) on 4 vCPUs (Intel Xeon).", "PBEsol relaxation (7 atoms, 243 k-points, 5 steps): 17 s on 4 vCPUs (Intel Xeon).", "PBEsol+SOC DFPT electron–phonon coupling with its ground state, Boltzmann resistivity and Eliashberg equations, stopped early after an imaginary phonon (7 atoms, 243 k-points, 9-point q-mesh): 7.4 min on 60 vCPUs (Intel Xeon).", "Together these used 7.4 vCPU-hours."]}}